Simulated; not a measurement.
{"formula": "ZrTi2Ni4Sb4", "space_group": "I-42m", "property": "spin–orbit splittings at the band edges", "method": {"name": "r²SCAN with spin–orbit coupling", "program": "dft", "known_error": "In our tests on 11 semiconductors with no atom heavier than tellurium, r²SCAN's split-off energies were typically 5% under the measured ones (in Carrier and Wei, arXiv:cond-mat/0403409), while its gaps are usually too narrow, and its spin splittings have had only one test against measurement (Sakano et al., arXiv:1205.3005)."}, "notes": ["The bands, and so the gap, were made self-consistent with spin–orbit coupling, with no atom moved.", "Coordinates of k are in the reciprocal axes of the conventional cell."], "caution": "The crystal's structure or ground state is in some doubt; see the notes after the results.", "values": {"r²SCAN_gap_without_the_coupling_eV": 0.84, "r²SCAN_gap_with_the_coupling_eV": 0.81, "valence_top_at": "Γ", "conduction_bottom_at": "zone-boundary point k = (0, 0, 1)", "valence_spin_splitting_meV": 0, "conduction_spin_splitting_meV": 0, "conduction_spin_splitting_coefficient_α_eV_Å": "under 0.05"}, "structure": {"cell": {"a": 5.954, "c": 11.733}, "sites": [["Zr", "2a", 0, 0, 0], ["Ti", "4d", 0, 0.5, 0.25], ["Ni", "8i", 0.2408, 0.2408, 0.1328], ["Sb", "4c", 0, 0.5, 0], ["Sb", "4e", 0, 0, 0.2635]], "relaxed_in": "r²SCAN", "starting_structure": "a calculated one from the Open Quantum Materials Database"}, "ground_state": {"method": "r²SCAN", "program": "dft", "energy_above_hull_meV_per_atom": 11, "magnetic_order": "none"}, "notes_on_the_results": {"notes": ["Without the coupling, neither edge is a threefold level that lies clear of the other bands, so no split-off energy is given.", "Spins at the valence edge: the band's two branches lie within 1 meV of each other. At Γ the level is fourfold, or nearly, so no one linear coefficient describes it.", "Spins at the conduction edge: the band's two branches lie within 1 meV of each other. Near the zone-boundary point k = (0, 0, 1) they have no splitting that is linear in k, or one with a coefficient under 0.05 eV Å. The fit gives about 0.025, which is too small to be resolved here.", "The remaining notes are on the crystal's structure and ground state.", "Without spin–orbit coupling, a narrow gap in r²SCAN of a compound of Sb, Te, Hg or Tl can be too wide as well as too narrow."]}, "run_times": {"this_property": ["r²SCAN+SOC single point with band energies (11 atoms, 75 k-points, with a search for the band edges over many further k-points): 63 s on 16 vCPUs (AMD EPYC)."]}}